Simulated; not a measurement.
{"formula": "Ni3Pt4", "space_group": "R3", "property": "surface energy and work function", "of": {"face": "(1 1 -2 0)", "terminations": ["Ni, with Pt at 0.53 Å, Ni at 1.03 Å and Pt at 1.54 Å beneath it as cut", "Ni, with Pt at 0.50 Å and Pt at 1.04 Å beneath it as cut"]}, "method": {"name": "r²SCAN on a slab", "program": "dft", "known_error": "In our r²SCAN tests on four faces of Fe and Ni, work functions were 0.25 to 1.0 eV too low, and Fe's mean surface energy matched measurement; other magnets' are untested."}, "notes": ["The slab was started in the crystal's magnetic order, and no other was tried at the face.", "The surface stress is rough: in our test on one face of a metal, it went from 0.8 to 1.9 N/m with the mesh and the thickness.", "The moments are sizes, for each element's outermost atoms, however deep those lie. Each is within a sphere whose radius is about 0.4 of its atom's shortest bond, so a change in that bond at the face changes the value by that alone.", "The slab's two sides differ, so its energy and stress are their means, and any pair of numbers is in the order of the terminations.", "The slab is bare and stoichiometric. A learned potential (PET-OMat) chose its cut and starting positions, from which r²SCAN relaxed it, with its middle held. A reconstruction may have been missed, and no other thickness was tried.", "The values leave out spin–orbit coupling.", "The remaining notes are on the crystal's structure and ground state.", "r²SCAN can give a metal moments that are too large, or that the real one lacks, and can choose the wrong order."], "values": {"mean_surface_energy_J_per_m2": 1.93, "work_function_eV": [4.73, 4.83], "mean_tensile_surface_stress_averaged_over_directions_N_per_m": 1.4, "outer_atoms_move_out_from_slab_middle_A": [{"Ni": -0.25}, {"Ni": -0.22}], "moment_within_spheres_of_topmost_atoms_μB": [{"Ni": 1.1, "Pt": 0.38}, {"Ni": 1.08, "Pt": 0.31}], "their_moment_within_spheres_in_the_crystal_μB": [{"Ni": 1.01, "Pt": 0.35}, {"Ni": 1.01, "Pt": 0.35}]}, "structure": {"cell": {"a": 7.074, "c": 6.581}, "sites": [["Ni", "9b", 0.0479, 0.2365, 0], ["Pt", "3a", 0, 0, 0.3213], ["Pt", "9b", 0.138, 0.7096, 0.3382]], "relaxed_in": "r²SCAN", "starting_structure": "a calculated one from the Alexandria database", "slab": {"atoms": 21, "thickness_A": 10.6, "surface_cell": {"a": 4.64, "b": 5.99, "gamma": 104.7}}}, "ground_state": {"method": "r²SCAN", "program": "dft", "energy_above_hull_meV_per_atom": 47, "magnetic_order": "ferromagnetic"}, "notes_on_the_results": {"notes": ["The cut breaks 29.8 Ni–Pt (2.61 to 2.72 Å), 14.9 Ni–Ni (2.65 to 2.70 Å) and 14.9 Pt–Pt (2.68 to 2.78 Å) bonds per nm², for the two new faces together."]}, "run_times": {"this_property": ["The learned potential PET-OMat, first guess at the structure, which DFT may not use (7 atoms): 7 s on 4 vCPUs (AMD EPYC).", "The learned potential PET-OMat, screening and relaxations of candidate slabs, 3 runs (at most 96 atoms): from 43 s (1 face) to 2.9 min (15 faces) on 16 vCPUs (AMD EPYC), summing to 4.5 min.", "r²SCAN relaxation in a fixed cell, 3 runs (spin-polarised, cell with vacuum, 5 steps): from 2.6 min (21 atoms, 56 k-points) to 5.0 min (35 atoms, 36 k-points) on 16 vCPUs (AMD EPYC), summing to 12 min.", "r²SCAN single point, 6 runs (spin-polarised): from 2.0 min (7 atoms, 1,920 k-points) to 4.7 min (35 atoms, 64 k-points, cell with vacuum) on 16 vCPUs (AMD EPYC), summing to 18 min.", "Together these used 9.2 vCPU-hours.", "These runs were for 3 cuts of its faces together."]}}